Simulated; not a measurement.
{"material": "amorphous SiO₂/largely crystalline HfO₂ with an oxide layer of 75% Mg and 25% Y", "family": "dipole layers between amorphous silica and largely crystalline hafnia", "design": {"dopant": "Mg", "codopant": "Y", "share": 25}, "added_cations_1e14_per_cm2": {"Mg": 5.44, "Y": 1.81}, "method": "Learned potentials made this structure. NEP89 quenched the two films, and PET-MAD relaxed them, and then, with every mass set to 25 u, melted the middle of the stack at 5000 K, held it at 3200 K for 4.5 ps, cooled it to 1400 K in 9 ps and then to 100 K, and relaxed it. r²SCAN at 500 eV (PAW, Γ point, dipole correction) then relaxed it for up to 12 steps, towards 0.12 eV/Å. Atoms tagged 0 stayed where the potentials put them, and those tagged 2 moved as one body. The undoped stacks' and crystalline oxides' values were calculated beforehand in the DFT code, with the same PAW files. A threshold shift is the vacuum step of a blank, which is the same stack with a layer of HfO₂, less this stack's.", "check_against_measurements": "This method missed its check: for six elements, differences between mean shifts were 0.32 V off, where 0.25 was allowed and predicting no change gives 0.44. That supports a large change's direction, and not its size. The other quantities are unchecked. Measured with Y alone, in other stacks: −0.14 V for 0.1 nm of its oxide, and −0.22 V for 0.7 nm (Zheng et al., IEEE Transactions on Electron Devices, 2022).", "limits": "There is no silicon channel, gate metal or fixed charge, and the layer was put at the interface by hand. The potentials have no explicit long-range electrostatics. PET-MAD's energies favour large dipoles more than r²SCAN's do, so it probably exaggerates differences between layers. The slab's free faces can set its gap. The melt's height is fixed by an assumed volume for each oxide, which the added thickness mostly repeats.", "note": "This is one small glass. Its step scatters from glass to glass by 0.6 to 1.2 V, depending on the layer, so only the mean of many is a prediction. A state's shares are as the DFT code divides it among the atoms, and another division would give other shares.", "zero_of_the_shifts": "The blank only adds HfO₂ to HfO₂, which should shift nothing, yet its vacuum step lies 0.26 ± 0.05 V from that of the stack with no layer, for an unknown cause. So the zero of these shifts is unsure by about that much, and those from the blank were mostly more negative than the measured ones.", "threshold_shift_of_all_cells_V": {"mean": -0.3, "standard_error": 0.068, "cells": 128, "mean_from_the_stack_with_no_layer": -0.035}, "r2SCAN": {"vacuum_step_hafnia_less_silica_eV": -1.773, "slab_gap_eV": 3.78, "highest_filled_state_shares": {"O": 0.95, "Si": 0.04, "Hf": 0.0, "Y": 0.0, "Mg": 0.01}, "lowest_empty_state_shares": {"O": 0.39, "Si": 0.0, "Hf": 0.61, "Y": 0.0, "Mg": 0.0}, "threshold_shift_V": 0.092, "largest_force_left_eV_per_angstrom": 0.086, "dopants": {"Mg": {"effective_coordination_number": 3.84, "oxygen_bond_angstrom": 1.964, "share_of_its_oxygens_on_Si": 0.71, "share_of_its_oxygens_on_Hf": 0.38}, "Y": {"effective_coordination_number": 4.99, "oxygen_bond_angstrom": 2.244, "share_of_its_oxygens_on_Si": 0.7, "share_of_its_oxygens_on_Hf": 0.3}}, "Si_O_Si_bridges": 40, "oxygens_on_one_Si": 16, "O_O_bonds": 0}, "structure_from_the_learned_potentials": {"cell_angstrom": [10.5, 10.5, 29.0], "elements": "O O Si O O Si O Si Si O O O Si O O O O O O O O O O Si O O O O O Si Si O Si Si O O O O Si O O O O Si Si O Si Si Si O O Si Si O Si O O O Si O O O Si O Si O O Si O O O Si O O Hf O O O Hf O Hf O O O O O O Hf O O Hf O O O O O Hf O Hf O Hf O Hf O Hf Hf O Hf Hf Hf O Hf O O Hf O O Hf O Hf O Hf O O O O O O O O Hf Hf O Hf O O O O Hf O Hf O O O Y Mg O Mg O Mg O Mg Mg O Mg O O O O Y O", "tags": "10111001000001111011110001100110010111100010001010000010110100100001101012122121121112211211112112221122221222212121212211221221111211122221121211111111111111111", "positions_angstrom": [[9.019, 8.136, 15.416], [4.267, 9.809, 9.085], [2.72, 1.503, 11.985], [9.858, 0.69, 12.804], [1.308, 2.236, 12.339], [1.011, 0.326, 7.038], [6.202, 9.382, 7.165], [8.348, 0.279, 12.401], [4.406, 6.244, 7.507], [1.91, 1.123, 5.936], [3.037, 5.492, 7.897], [6.726, 3.792, 5.477], [10.164, 8.204, 6.925], [1.229, 6.571, 10.114], [7.758, 10.185, 13.817], [1.029, 8.482, 13.041], [8.756, 4.0, 11.362], [7.624, 4.59, 7.895], [2.292, 9.16, 10.722], [0.01, 6.074, 18.076], [3.801, 2.378, 12.775], [2.88, 1.156, 10.416], [8.337, 10.475, 8.155], [10.288, 6.881, 9.467], [7.386, 8.302, 9.204], [1.944, 4.062, 9.656], [8.363, 9.537, 11.347], [5.408, 3.419, 7.759], [9.9, 5.67, 8.461], [2.294, 9.07, 12.352], [7.967, 9.396, 15.23], [10.489, 1.35, 7.743], [3.357, 1.663, 6.463], [2.062, 5.305, 10.716], [8.288, 2.269, 6.824], [1.281, 4.934, 12.078], [3.572, 5.579, 11.214], [7.702, 4.595, 14.911], [7.863, 8.102, 10.759], [9.252, 4.658, 5.973], [2.946, 2.609, 7.744], [0.332, 9.541, 6.312], [6.751, 7.396, 11.61], [2.288, 4.052, 8.072], [7.985, 3.82, 6.505], [8.599, 2.178, 9.459], [7.879, 2.869, 10.749], [4.647, 9.438, 7.544], [2.793, 10.238, 9.616], [0.233, 6.815, 6.29], [1.908, 10.267, 8.262], [6.268, 4.406, 8.748], [8.918, 1.454, 8.062], [4.84, 5.424, 6.141], [9.285, 4.446, 14.678], [10.433, 8.205, 8.539], [3.651, 8.127, 12.765], [6.497, 3.642, 10.155], [7.622, 9.087, 7.819], [9.226, 7.067, 10.697], [4.16, 0.255, 6.691], [5.475, 5.844, 8.715], [0.203, 1.872, 13.508], [4.175, 7.852, 7.297], [10.364, 5.351, 6.928], [8.543, 8.26, 6.766], [1.026, 4.237, 7.071], [3.736, 7.217, 14.123], [4.9, 6.129, 13.801], [4.233, 2.712, 5.547], [7.57, 1.574, 11.764], [5.255, 3.833, 6.162], [0.309, 7.726, 19.957], [6.59, 0.785, 23.463], [6.838, 2.582, 19.358], [6.593, 4.284, 23.472], [1.338, 0.782, 23.463], [0.23, 2.439, 17.825], [2.634, 9.525, 23.094], [7.889, 0.626, 19.331], [6.738, 6.139, 19.156], [9.36, 2.532, 21.704], [10.339, 9.537, 17.995], [2.623, 0.513, 19.161], [0.168, 0.827, 19.844], [9.031, 7.784, 23.515], [6.638, 6.031, 21.511], [4.119, 4.256, 18.26], [5.443, 4.361, 19.829], [6.634, 9.534, 21.506], [1.486, 5.968, 19.422], [8.197, 2.614, 17.806], [2.866, 2.645, 17.82], [5.572, 7.72, 19.889], [6.639, 2.541, 21.509], [6.6, 8.539, 15.438], [9.38, 4.298, 18.048], [1.386, 6.028, 21.511], [2.636, 2.528, 23.097], [6.59, 7.786, 23.464], [6.555, 9.483, 19.39], [7.913, 4.454, 19.49], [7.886, 9.531, 23.089], [4.106, 9.527, 21.704], [10.472, 0.782, 21.989], [7.887, 2.53, 23.093], [5.351, 9.757, 17.846], [7.887, 6.031, 23.096], [2.635, 6.026, 23.098], [10.472, 7.781, 21.99], [3.78, 7.778, 23.521], [4.223, 0.985, 17.994], [3.784, 4.277, 23.523], [1.001, 1.509, 14.867], [5.22, 7.779, 21.993], [2.447, 7.932, 18.599], [4.109, 6.029, 21.71], [9.3, 0.861, 17.958], [1.338, 7.778, 23.466], [10.475, 4.282, 21.994], [2.736, 4.285, 19.764], [1.274, 9.473, 19.418], [9.031, 0.779, 23.514], [9.358, 9.532, 21.698], [8.093, 6.005, 17.384], [3.779, 0.773, 23.516], [1.389, 2.538, 21.51], [4.002, 8.039, 15.509], [0.201, 4.209, 19.757], [5.416, 0.891, 19.854], [2.541, 7.222, 16.712], [5.226, 4.281, 21.997], [5.427, 2.653, 17.893], [1.553, 2.464, 19.396], [0.788, 7.754, 16.254], [4.111, 2.531, 21.71], [1.385, 9.529, 21.507], [9.034, 4.28, 23.517], [5.22, 0.779, 21.991], [7.905, 8.081, 18.772], [9.504, 7.699, 17.435], [1.342, 4.281, 23.471], [2.405, 6.413, 14.569], [9.359, 6.031, 21.707], [3.035, 4.415, 13.372], [5.044, 6.687, 11.727], [10.106, 4.258, 16.086], [3.066, 1.554, 14.661], [5.433, 5.774, 17.564], [5.096, 9.554, 15.951], [2.738, 0.082, 12.862], [1.257, 3.042, 16.177], [0.24, 7.402, 14.385], [9.799, 5.779, 13.898], [9.854, 5.311, 12.023], [9.749, 3.15, 13.793], [3.965, 0.582, 16.05], [8.314, 10.45, 16.428], [2.855, 3.463, 15.184], [6.624, 6.228, 15.635], [2.568, 5.47, 17.569]]}, "structure_after_r2SCAN": {"cell_angstrom": [10.5, 10.5, 29.0], "elements": "O O Si O O Si O Si Si O O O Si O O O O O O O O O O Si O O O O O Si Si O Si Si O O O O Si O O O O Si Si O Si Si Si O O Si Si O Si O O O Si O O O Si O Si O O Si O O O Si O O Hf O O O Hf O Hf O O O O O O Hf O O Hf O O O O O Hf O Hf O Hf O Hf O Hf Hf O Hf Hf Hf O Hf O O Hf O O Hf O Hf O Hf O O O O O O O O Hf Hf O Hf O O O O Hf O Hf O O O Y Mg O Mg O Mg O Mg Mg O Mg O O O O Y O", "tags": "10111001000001111011110001100110010111100010001010000010110100100001101012122121121112211211112112221122221222212121212211221221111211122221121211111111111111111", "positions_angstrom": [[8.645, 8.207, 15.325], [4.267, 9.809, 9.085], [2.378, 1.507, 11.938], [9.54, 0.635, 13.132], [0.859, 2.055, 12.086], [1.011, 0.326, 7.038], [6.202, 9.382, 7.165], [8.137, 0.268, 12.417], [4.406, 6.244, 7.507], [1.91, 1.123, 5.936], [3.037, 5.492, 7.897], [6.726, 3.792, 5.477], [10.164, 8.204, 6.925], [1.175, 6.518, 10.193], [7.302, 10.151, 13.692], [0.814, 8.443, 12.892], [8.71, 4.033, 11.297], [7.624, 4.59, 7.895], [2.202, 9.146, 10.64], [-0.391, 6.147, 17.981], [3.343, 2.462, 12.801], [2.805, 1.158, 10.414], [8.337, 10.475, 8.155], [10.288, 6.881, 9.467], [7.386, 8.302, 9.204], [1.957, 4.046, 9.659], [8.316, 9.54, 11.36], [5.408, 3.419, 7.759], [9.9, 5.67, 8.461], [2.086, 9.088, 12.26], [7.58, 9.45, 15.138], [10.489, 1.35, 7.743], [3.357, 1.663, 6.463], [2.045, 5.251, 10.751], [8.288, 2.269, 6.824], [1.268, 4.818, 12.105], [3.533, 5.607, 11.257], [7.433, 4.696, 14.774], [7.831, 8.099, 10.758], [9.252, 4.658, 5.973], [2.946, 2.609, 7.744], [0.332, 9.541, 6.312], [6.693, 7.415, 11.605], [2.288, 4.052, 8.072], [7.985, 3.82, 6.505], [8.599, 2.178, 9.459], [7.845, 2.879, 10.716], [4.647, 9.438, 7.544], [2.784, 10.249, 9.605], [0.233, 6.815, 6.29], [1.908, 10.267, 8.262], [6.268, 4.406, 8.748], [8.918, 1.454, 8.062], [4.84, 5.424, 6.141], [9.017, 4.537, 14.562], [10.433, 8.205, 8.539], [3.461, 8.195, 12.706], [6.457, 3.624, 10.141], [7.622, 9.087, 7.819], [9.193, 7.078, 10.675], [4.16, 0.255, 6.691], [5.475, 5.844, 8.715], [-0.058, 1.941, 13.449], [4.175, 7.852, 7.297], [10.364, 5.351, 6.928], [8.543, 8.26, 6.766], [1.026, 4.237, 7.071], [3.477, 7.359, 14.104], [4.692, 6.296, 13.837], [4.233, 2.712, 5.547], [7.484, 1.593, 11.723], [5.255, 3.833, 6.162], [-0.177, 7.826, 19.823], [6.127, 0.872, 23.344], [6.404, 2.676, 19.239], [6.13, 4.372, 23.354], [0.876, 0.87, 23.345], [-0.178, 2.524, 17.698], [2.172, 9.613, 22.976], [7.445, 0.711, 19.19], [6.291, 6.209, 19.046], [8.898, 2.62, 21.585], [9.923, 9.64, 17.853], [2.167, 0.589, 19.078], [-0.3, 0.915, 19.728], [8.569, 7.872, 23.397], [6.176, 6.119, 21.393], [3.689, 4.326, 18.068], [4.989, 4.456, 19.686], [6.172, 9.622, 21.387], [1.082, 6.058, 19.305], [7.779, 2.709, 17.701], [2.431, 2.695, 17.738], [5.138, 7.792, 19.778], [6.176, 2.628, 21.391], [6.23, 8.59, 15.421], [8.967, 4.382, 17.936], [0.924, 6.116, 21.393], [2.174, 2.616, 22.978], [6.128, 7.873, 23.346], [6.139, 9.551, 19.289], [7.478, 4.534, 19.381], [7.424, 9.619, 22.971], [3.644, 9.615, 21.585], [10.01, 0.87, 21.871], [7.425, 2.618, 22.975], [4.904, 9.812, 17.788], [7.424, 6.119, 22.978], [2.173, 6.114, 22.98], [10.009, 7.869, 21.872], [3.318, 7.866, 23.403], [3.8, 1.054, 17.947], [3.322, 4.364, 23.405], [0.882, 1.797, 14.755], [4.758, 7.866, 21.875], [2.001, 8.016, 18.517], [3.647, 6.116, 21.592], [8.88, 0.963, 17.845], [0.876, 7.866, 23.348], [10.013, 4.369, 21.875], [2.307, 4.372, 19.618], [0.822, 9.561, 19.307], [8.569, 0.866, 23.396], [8.896, 9.62, 21.579], [7.713, 6.082, 17.307], [3.317, 0.861, 23.398], [0.927, 2.626, 21.391], [3.599, 8.255, 15.447], [-0.239, 4.288, 19.649], [4.977, 0.978, 19.755], [2.168, 7.332, 16.612], [4.763, 4.368, 21.879], [5.008, 2.713, 17.785], [1.103, 2.551, 19.288], [0.415, 7.822, 16.155], [3.649, 2.619, 21.591], [0.922, 9.617, 21.389], [8.572, 4.367, 23.398], [4.758, 0.866, 21.873], [7.478, 8.171, 18.652], [9.126, 7.772, 17.373], [0.88, 4.369, 23.353], [2.187, 6.481, 14.522], [8.897, 6.119, 21.589], [3.017, 4.561, 13.448], [4.93, 6.833, 11.74], [9.79, 4.368, 15.996], [2.872, 1.776, 14.668], [5.036, 5.85, 17.422], [4.772, 9.689, 15.886], [2.452, 0.093, 12.804], [1.034, 3.253, 16.137], [-0.141, 7.556, 14.279], [9.584, 5.851, 13.788], [9.851, 5.306, 11.96], [9.487, 3.225, 13.702], [3.656, 0.703, 15.998], [7.909, 10.561, 16.283], [2.825, 3.682, 15.336], [6.334, 6.298, 15.55], [2.136, 5.573, 17.454]]}, "run_times": ["melt and quench of 2 cells with the learned potential PET-MAD, 64 runs (161 atoms): 2,203 to 5,291 s each on 4 vCPUs (AMD EPYC, Intel Xeon).", "r²SCAN relaxation, 128 runs (161 atoms): 107 to 1,640 s each on 16 vCPUs (AMD EPYC, Intel Xeon).", "HSE06 single point, 4 runs (161 atoms): 355 to 599 s each on 16 vCPUs (AMD EPYC)."]}